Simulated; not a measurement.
{"material": "amorphous Sn₄₅Zn₂₈Ga₁₉In₈ oxide", "nominal_atomic_percent": {"Ga": 7.35, "In": 3.09, "O": 61.32, "Sn": 17.41, "Zn": 10.83}, "how_its_cells_were_made": "The learned potential PET-MAD-S 1.6 cooled 6 melts of about 97 atoms (starting temperature 3200 to 3800 K) at 71 to 83 K/ps, with its pressure corrected to DFT's, to 45% of their starting temperature, and then to 300 K in a few ps. VASP, in r²SCAN+rVV10 without spin, then relaxed each glass's atoms and volume at 0 K. Springs kept the hot anions from pairing. So fast a quench leaves more disorder than a real glass has, and the composition may really crystallise or unmix.", "cell": "Number 2 of 6. One cell's values scatter about the glass's.", "atoms_in_the_cell": {"Ga": 7, "In": 3, "O": 59, "Sn": 17, "Zn": 10}, "structure": {"method": "A learned potential's quench, last relaxed in r²SCAN+rVV10 by our DFT code.", "cubic_cell_side_angstrom": 10.633, "positions_angstrom": {"Ga": [[8.94, 0.84, 6.37], [0.43, 6.62, 3.5], [6.41, 5.41, 2.35], [8.67, 4.46, 9.24], [0.11, 9.67, 3.57], [5.03, 7.73, 6.74], [2.15, 3.99, 8.49]], "In": [[8.35, 9.25, 9.0], [4.64, 9.49, 10.25], [9.12, 4.05, 3.12]], "O": [[10.31, 8.06, 4.4], [4.43, 1.43, 5.46], [6.07, 10.61, 2.94], [8.14, 2.04, 2.4], [1.24, 7.75, 6.99], [9.09, 7.93, 7.49], [10.02, 5.69, 9.91], [7.9, 4.71, 1.61], [7.71, 10.57, 7.49], [0.47, 4.9, 4.36], [8.94, 4.83, 7.37], [3.67, 7.9, 0.64], [3.81, 2.36, 0.52], [7.63, 9.15, 4.34], [2.2, 5.14, 9.88], [4.98, 4.76, 9.94], [1.11, 4.84, 7.2], [4.78, 9.51, 6.63], [7.59, 5.95, 9.9], [2.24, 6.95, 3.43], [4.64, 5.53, 2.02], [1.65, 2.28, 8.98], [9.74, 0.18, 4.87], [1.19, 2.52, 5.18], [5.86, 0.43, 0.25], [8.72, 3.47, 5.04], [0.92, 8.69, 2.05], [7.31, 1.21, 5.34], [9.81, 2.19, 7.27], [2.22, 0.31, 6.83], [1.15, 8.17, 9.56], [10.46, 10.29, 8.21], [6.36, 8.48, 9.5], [8.74, 0.67, 10.07], [6.09, 5.46, 7.69], [3.51, 10.41, 1.48], [3.63, 3.38, 7.64], [4.54, 8.13, 3.45], [7.08, 7.16, 1.96], [8.64, 6.06, 4.83], [9.15, 8.4, 0.07], [3.36, 4.32, 4.46], [2.03, 4.51, 1.77], [0.06, 2.77, 2.43], [4.16, 7.37, 8.46], [3.01, 1.87, 3.27], [9.5, 10.4, 2.34], [1.94, 9.93, 4.01], [0.59, 0.59, 0.25], [9.88, 3.08, 10.3], [7.3, 3.17, 9.09], [6.01, 5.16, 4.24], [5.38, 1.45, 8.21], [5.65, 2.84, 2.82], [6.16, 3.45, 6.25], [2.99, 10.36, 9.26], [3.93, 6.59, 5.8], [6.71, 7.27, 6.13], [10.16, 5.95, 2.04]], "Sn": [[1.64, 9.4, 8.0], [2.89, 8.71, 2.41], [7.31, 5.17, 6.03], [2.48, 0.92, 4.99], [1.74, 3.48, 3.4], [10.36, 3.85, 6.1], [5.03, 3.21, 4.62], [10.44, 1.48, 9.06], [5.51, 3.6, 8.27], [9.64, 1.51, 1.22], [5.92, 0.43, 6.55], [4.89, 1.26, 1.86], [4.05, 6.18, 3.85], [7.95, 0.4, 3.59], [8.69, 6.61, 0.81], [5.77, 6.52, 9.39], [8.59, 7.92, 5.55]], "Zn": [[6.96, 1.41, 9.72], [3.33, 1.38, 8.1], [0.25, 9.2, 0.35], [3.68, 4.32, 0.73], [2.67, 6.99, 9.91], [2.44, 1.09, 0.2], [6.31, 8.64, 2.95], [10.53, 6.92, 8.4], [2.22, 6.25, 6.45], [0.62, 4.71, 0.48]]}}, "density": {"method": "The volume that VASP's r²SCAN+rVV10 gave after the learned potential's quench.", "known_error": "It was 4% from the measured density (root mean square) in 45 oxide glasses and dense films.", "g_per_cm3": 6.14}, "thermal_conductivity": {"method": "Calculated by the harmonic theory of Allen and Feldman, in r²SCAN+rVV10 without spin, by our plane-wave PAW DFT code. That relaxed the cell's atoms again at its volume, to 0.003 eV/Å, and found its force constants by perturbation theory, at 500 eV and Γ. They were interpolated to 4×4×4 wavevectors, with the long-ranged forces of the Born charges. A mode's diffusivity sums its couplings to the others by the heat flux, and we gave that sum's delta function a Gaussian's standard deviation of 1.1 meV, which is four spacings of the lower half of the modes. The modes have Bose–Einstein statistics, and the structure is frozen at every temperature. Anharmonicity, the long free paths of sound waves, any electrons' heat and a film's interfaces are left out.", "known_error": "It usually reads low, and it failed its check on films. For about 55 bulk oxide glasses at room temperature, it gave a median 0.8 of the measured value, and 0.65 to 1.1 for eight in ten. About a quarter of those were measured as diffusivities, which we multiplied by our own heat capacities. For 19 oxide and nitride films the median was 0.8 too, but that range was 0.5 to 1.6, and it predicted the changes between one laboratory's films no better than assuming none. In–Zn and In–Ga–Zn oxides read 0.45 to 0.75, and no oxide of Hf or Zr could be checked. Other temperatures are nearly unchecked, and the cold values can be much lower still, as Si₃N₄'s was at 100 K.", "at_300_k_w_per_m_k": 0.803, "along_x_y_and_z_at_300_k_w_per_m_k": [0.836, 0.817, 0.756], "by_temperature_w_per_m_k": {"100 K": 0.459, "150 K": 0.6, "200 K": 0.694, "250 K": 0.758, "300 K": 0.803, "400 K": 0.858, "500 K": 0.888, "600 K": 0.906}}, "dielectric_response": {"method": "Perturbation theory in r²SCAN+rVV10 by our DFT code, on a shifted 2×2×2 mesh, with the ions' part from the harmonic modes at Γ. One soft mode can dominate that part in a cell.", "known_error": "These weren't themselves checked against measurements. In 356 oxide cells both constants were a median 2% above those of a method in VASP, whose static constant erred by about 25% against measured oxides. That one was 1.6 to 1.8 times too high for five of nine films with much La or Zr, and only 0.4 to 0.6 of the four highest measured constants, those of Nb₂O₅, SrTa₂O₆, LaLuO₃ and a bismuth borate.", "electronic_dielectric_constant": 4.13, "static_dielectric_constant": 14.8, "mean_born_charges_e": {"Ga": 3.0, "In": 3.3, "O": -2.04, "Sn": 3.98, "Zn": 2.2}}, "run_times": ["r²SCAN+rVV10 relaxation, perturbation theory with a field and Allen–Feldman sums in our DFT code (96 atoms): 707 s on 16 vCPUs (AMD EPYC)."]}